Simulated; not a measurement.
{"formula": "Rh2Zn3Sn2", "space_group": "P6_3/mmc", "property": "optical response and colour of a metal", "method": {"name": "r²SCAN", "program": "dft", "known_error": "In our tests on 21 metals, its reflectance near 633 nm missed the measured one by 4 percentage points in the median, but by 19 to 28 in copper, TiN and AuAl₂, and in an earlier test by 38 in VN."}, "notes": ["The spectrum is that of independent particles, without local fields or spin–orbit coupling. The free electrons' damping isn't calculated, but taken as 0.1 eV. The transitions between bands are smeared by 0.1 eV, and their lifetimes, which would smooth peaks and dips, are left out.", "A reflectance is a flat surface's at normal incidence, and the colour is that of its mirror reflection in daylight. They and ε are means over polarisations. The film is free-standing and has that mean ε, and the sunlight is AM1.5G. The sphere is far smaller than the wavelength, and a value for a range is a mean over photon energy.", "The lowest plasmon is taken as the first energy at which ε₁ rises through zero with an ε₂ under 2, or under 5 if that zero is sharp. The strongest peak of energy loss can lie far higher. Over 8 eV ε₁ often grazes zero, so the plasmon can be many eV wide, and another zero could have counted. Its energy hasn't been tested against measurement."], "values": {"unscreened_plasma_energy_of_free_electrons_eV": 5.5, "least_unscreened_plasma_energy_over_polarisations_eV": 4.2, "polarisation_of_plasmon_and_onset": "across c", "lowest_plasmon_eV": 14.45, "interband_onset_eV": null, "reflectance_percent": {"450 nm": 47, "550 nm": 46, "633 nm": 44, "650 nm": 44}, "permittivity_at_633_nm": {"ε1": 0.28, "ε2": 11}, "interband_ε2": {"0.5 eV": 80, "0.75 eV": 44, "1 eV": 29, "1.25 eV": 14, "1.5 eV": 8.1, "2 eV": 11, "3 eV": 11, "5 eV": 8.9}, "colour_CIELAB": {"L*": 73, "a*": -1, "b*": -1, "C*": 2}, "sunlight_absorbed_by_an_opaque_piece_percent": 37, "daylight_through_a_10_nm_film_percent": 34, "width_of_hyperbolic_range_eV": 0.0, "absorption_of_a_small_sphere_in_water_um2_per_um3": {"400 to 700 nm": 20, "700 to 1350 nm": 7.5}, "mean_interband_ε2_from_800_to_2500_nm": 30}, "structure": {"cell": {"a": 4.258, "c": 15.528}, "sites": [["Rh", "2a", 0, 0, 0], ["Rh", "2c", "1/3", "2/3", 0.25], ["Zn", "2d", "1/3", "2/3", 0.75], ["Zn", "4e", 0, 0, 0.1681], ["Sn", "4f", "1/3", "2/3", 0.0736]], "relaxed_in": "r²SCAN", "starting_structure": "a calculated one, made by putting other elements into a structure from the Materials Project or the Crystallography Open Database and relaxing it with the learned potential PET-OMat"}, "ground_state": {"method": "r²SCAN", "program": "dft", "energy_above_hull_meV_per_atom": 35, "magnetic_order": "none"}, "notes_on_the_results": {"notes": ["The free electrons' plasma energy is 5.50 eV (6.0 across c and 4.2 along c). The plasmon is given for light polarised across c, where the crystal conducts best. That polarisation's ε₁ first rises through zero at 2.10 eV, but with an ε₂ of 12 that is too damped to count as a plasmon. The lowest zero that is sharp, or has little loss, is the plasmon at 14.45 eV.", "Up to 8 eV, the mean ε₂ of the transitions between bands has a local peak of 13 at 2.4 eV. For light polarised across c, the ε₂ of the transitions between bands is already over 1 at 0.3 eV, the lowest energy that is looked at, so no onset is given. A clear window, in which it stays under 1 just above the plasmon, is looked for only where the plasmon lies under 5 eV.", "At 633 nm, by axis, ε is −1.2 + 11i across c and 3.2 + 11i along c. Depending on the polarisation, it reflects 46% across c and 40% along c, a contrast of 6 points.", "Between 0.5 and 5 eV, a small sphere of it in water absorbs with its most prominent peak at 1.70 eV, where its cross-section for each volume is 23 μm² per μm³ and ε is −2.6 + 4.9i for the polarisation that absorbs most. By 5 eV that cross-section has risen further, to 56. The sphere's plasmon needs ε₁ near −3.5 and a small ε₂.", "From 2.40 eV to 4.52 eV, ε₁ is negative for one polarisation and positive for another, and that is the widest of several such stretches. But to count as hyperbolic it has to be larger in size than ε₂ in both, and no such range is 0.05 eV wide. Within that stretch it comes nearest at 3.40 eV, where ε is −3.0 + 9.8i across c and 3.0 + 9.7i along c."]}, "run_times": {"this_property": ["r²SCAN single point with independent-particle optics (14 atoms, 300 k-points, 194 bands, k·p interpolation between the k-points): 2.2 min on 4 vCPUs (Intel Xeon)."]}}